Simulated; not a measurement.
{"formula": "Mg3Al2Si3O12", "space_group": "Ia-3d", "property": "the optical frequencies, with the atoms that move in each", "method": {"name": "lattice dynamics at Γ, starting from the crystal as relaxed in MS2", "program": "VASP 6.6.1", "run_in": "MS2", "as_run": ["VASP calculated the vibrations at Γ from displacements in MS2, for the relaxed crystal."], "in_general": "The harmonic frequencies at the zone centre of the primitive cell are calculated in the ground state's own method and magnetic order, for a metal or an insulator. They leave out the longitudinal shift, anharmonicity and the rest of the zone, so they can't show that a crystal is stable. Against 15 or more crystals' measurements, r²SCAN's and HSE06's highest frequency was typically 2 or 3% off, more if soft. Our DFT code gives the force constants, or VASP the forces on displaced atoms, from which our own scripts take them. The scripts impose the crystal's symmetry and the acoustic sum rule, and find the modes."}, "notes": ["VASP calculated the vibrations at Γ from displacements in MS2, for the relaxed crystal."], "values": {"lowest_optical_vibration_at_Γ_in_cm⁻¹": 118, "highest_vibration_at_Γ_without_the_longitudinal_shift_in_cm⁻¹": 1061}, "structure": {"cell": {"a": 11.432}, "sites": [["Mg", "24c", 0.125, 0, 0.25], ["Al", "16a", 0, 0, 0], ["Si", "24d", 0.375, 0, 0.25], ["O", "96h", 0.0326, 0.5509, 0.3467]], "relaxed_in": "MS2", "starting_structure": "a measured one from the Crystallography Open Database"}, "notes_on_the_results": {"notes": ["Optical vibrations at Γ in cm⁻¹, each with the element that has the largest share of its kinetic energy: 118 (×3, 79% Mg), 127 (×3, 72% Mg), 129 (×3, 93% Mg), 136 (×3, 57% O), 138 (74% O), 161 (×3, 91% Mg), 170 (×3, 59% Mg), 174 (×3, 77% O), 191 (×3, 79% Mg), 200 (×3, 54% O), 207 (×3, 64% O), 207 (×2, 42% Mg), 208 (×3, 43% Mg), 208 (×2, 58% O), 215 (×3, 60% O), 220 (×3, 46% O), 235 (56% Mg), 257 (×3, 45% O), 263 (×3, 81% O), 268 (×3, 85% Mg), 280 (×3, 84% O), 287 (×3, 65% O), 287 (×3, 39% O), 297 (×2, 72% Mg), 309 (68% O), 310 (84% Mg), 310 (55% O), 311 (×2, 99% O), 315 (×3, 66% O), 323 (×3, 84% Mg), 334 (×3, 44% Mg), 334 (×3, 57% O), 338 (×2, 62% O), 339 (×3, 73% O), 341 (×3, 63% O), 342 (×3, 79% O), 345 (×2, 70% O), 349 (×3, 74% O), 358 (100% O), 370 (×2, 75% O), 372 (54% O), 372 (×2, 79% O), 376 (×3, 60% O), 376 (×3, 86% O), 384 (×3, 77% O), 387 (88% O), 400 (×3, 66% O), 416 (×3, 43% Al), 424 (×2, 50% O), 439 (80% O), 449 (×3, 60% O), 451 (×3, 57% Al), 460 (66% O), 470 (×3, 87% O), 472 (×3, 92% O), 482 (×3, 88% O), 497 (×3, 77% O), 498 (×3, 75% O), 504 (×2, 57% O), 507 (×3, 74% O), 513 (×2, 98% O), 515 (71% Al), 529 (×3, 50% Al), 537 (×3, 43% O), 548 (×2, 75% O), 555 (100% O), 570 (×3, 86% O), 576 (62% O), 580 (×3, 45% O), 593 (×3, 91% O), 622 (×2, 74% O), 631 (×3, 67% O), 638 (×3, 80% O), 641 (×3, 63% O), 651 (×2, 60% O), 664 (×3, 59% O), 708 (66% O), 855 (×3, 63% O), 861 (×2, 100% O), 870 (×3, 58% O), 872 (×3, 60% O), 873 (×3, 79% O), 881 (×3, 94% O), 902 (×3, 63% O), 904 (×3, 59% O), 905 (98% O), 906 (×2, 91% O), 910 (×3, 66% O), 920 (100% O), 939 (×2, 57% O), 941 (×2, 54% O), 953 (×3, 70% O), 970 (×3, 68% O), 973 (×3, 60% O), 1027 (65% O), 1042 (59% O), 1061 (×3, 62% O). In a polar crystal these are the transverse frequencies.", "Each element's frequency in cm⁻¹, if one of its atoms moved in every primitive cell, all in step, with the other atoms held, as a root mean square over sites and directions: Mg 262, Al 462, Si 663 and O 578. The root mean square of all the frequencies at Γ, with the three acoustic ones as zero, is 546 cm⁻¹."]}, "run_times": {"this_calculation": ["VASP, MS2 forces in one displaced cell for Γ phonons, 11 runs (80 atoms, 3×3×3 k-mesh): 17 to 27 min each on 16 vCPUs, summing to 3.9 h."]}}